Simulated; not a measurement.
{"formula": "La3AlO6", "space_group": "Cmc2_1", "property": "point defect", "of": {"defect": "Pr on La's site", "site": ["La", "4a", 0, 0.1062, 0]}, "method": {"name": "HSE06 supercell at one k-point, with the atoms held where r²SCAN left them after a search in PBEsol, and corrected for its size, with the 4f electrons of Pr held in the core, as many as Pr³⁺ has", "program": "VASP 6.6.1, with our DFT code for the band gap and the permittivities, and pydefect 0.10.1 for the correction", "known_error": "This sort of defect wasn't checked systematically, but donors' levels deeper than 0.1 eV were 0.3 eV from measured ones on average, and anion vacancies' 0.5 eV; any level at which the 4f shell of Pr gains or loses an electron is missing, and so is any charge that needs one; it binds localised holes less deeply than our study in r²SCAN, by up to 2 eV in the widest gaps."}, "notes": ["An electron that might trap itself beside it wasn't sought. This Pr has no valence electron left to give once the defect's charge is 0, so at +2 the further holes are on the host's atoms. Only the nearest neighbours are listed, so longer bonds may be left out.", "The remaining notes are on the crystal's structure and ground state.", "The gap in r²SCAN is typically 20 to 30% too narrow, by our tests."], "caution": "Some of these results are doubtful; see the notes after them.", "values": {"host_band_gap_eV": 5.8, "stable_charges": null, "transition_levels": [{"charges": "+3/+2", "above_valence_band_eV": null, "below_conduction_band_eV": null}, {"charges": "+2/0", "above_valence_band_eV": null, "below_conduction_band_eV": null}]}, "structure": {"cell": {"a": 9.367, "b": 11.782, "c": 5.637}, "sites": [["La", "4a", 0, 0.1062, 0], ["La", "8b", 0.1929, 0.3924, 0.0357], ["Al", "4a", 0, 0.307, 0.5763], ["O", "4a", 0, 0.2875, 0.2642], ["O", "4a", 0, 0.4487, 0.6876], ["O", "8b", 0.147, 0.2418, 0.726], ["O", "8b", 0.159, 0.0107, 0.2715]], "relaxed_in": "r²SCAN", "starting_structure": "a calculated one from the Materials Project"}, "ground_state": {"method": "r²SCAN", "program": "our DFT code", "energy_above_hull_meV_per_atom": 23, "magnetic_order": "none"}, "notes_on_the_results": {"notes": ["Charges from +4 to −2 were calculated, in a supercell of 80 atoms whose images lie 10.9 Å apart. There, at one mean-value k-point, away from Γ, VASP relaxed 22 defect structures with PBEsol, and then, with r²SCAN, the best at each charge that the defect held. A relaxation stops, often at its first step in the second functional, once it is predicted to gain under 4 meV more in the first or 8 meV in the second, and that gain is counted. One that runs out of steps may have up to 50 meV left. The size correction (after Kumagai and Oba) uses a static permittivity of 16.1 to 18.8 by axis. Of two sites it is on the one that is lowest at a charge of 0, by 0.01 eV in PBEsol. Its other charges were started only there, and on another site its levels may differ.", "VASP then ran HSE06 on five of the defect's structures and on the perfect cell, with the atoms held. Those are the states that were stable in r²SCAN or might become so, and the hybrid hasn't tested any other charge. The valence-band top is the perfect cell's highest level, moved by r²SCAN's step from its k-point to the true top, and the gap of 5.8 eV is HSE06's by our DFT code.", "The study in r²SCAN has these doubts. The closed shell at a charge of +2 came out unstable beside a stable open one, from whose structure it wasn't started. So a lower form or spin of it may have been missed, and its energy and levels aren't settled. A hole traps itself beside it by 0.63 eV, and in the perfect crystal by at least 0.56 eV, so the defect hardly binds it, and the energy and levels at a charge of +1 aren't counted. The hybrid ran only on its structures, so a level beside a charge of +2 and +1 isn't settled here either.", "A carrier is widely spread in the hybrid. In so small a cell its exchange with itself and the size correction then make its level too deep, so that isn't settled.", "A charge of −1 isn't counted, since its last carriers are probably the band's own, which only so small a cell holds near the defect.", "As the Fermi level rises through the gap, the defect's charge seems to go from +3 to +2, then 0, then −1. (+3/+2) isn't settled, and came out 0.27 eV above the valence-band top and 5.53 eV below the conduction-band bottom. (+2/0) isn't settled, and came out 0.50 eV above the valence-band top and 5.30 eV below the conduction-band bottom. It takes more than one electron at once (negative U), and there the charge +1 lies 0.16 eV higher. (0/−1) isn't settled, and came out 5.78 eV above the valence-band top and 0.01 eV below the conduction-band bottom.", "Counting from the valence-band top, the study from r²SCAN's energies, in the same gap, has (+3/+1) unsettled at 0.20 eV; (+1/0) at 0.63 eV. That study's energy at a charge of +1 isn't plain r²SCAN's, whose self-interaction tends to spread a carrier. The trapped hole's energy is taken from its orbital, as calculated in the same structure without that carrier. Not all of that study's levels are settled.", "At a charge of 0, it has 7 O at 2.38 to 2.59 Å, where La had 7 O at 2.40 to 2.61 Å. At a charge of −1, with one unpaired electron and 85% of the atoms' spin on eight La, it has 7 O at 2.37 to 2.61 Å, where La had 7 O at 2.40 to 2.61 Å. At a charge of +2, it has 7 O at 2.36 to 2.54 Å, where La had 7 O at 2.40 to 2.61 Å, and lies 0.3 Å off the site, and 2 O atoms have moved 0.8 Å off their sites, and two O have formed a bond of 1.51 Å. At a charge of +3, with one unpaired electron and 85% of the atoms' spin on two O, it has 7 O at 2.31 to 2.53 Å, where La had 7 O at 2.40 to 2.61 Å, and lies 0.5 Å off the site, and 2 O atoms have moved 0.8 Å off their sites, and two O have formed a bond of 1.37 Å.", "At a charge of +3, HSE06 leaves a force of 1.8 eV/Å, net of any in the perfect cell, on an atom, so that state might gain up to some tenths of an eV by relaxing. At a charge of −1 a carrier has a wide orbital, which in so small a cell gains up to 0.11 eV too much by exchange with itself, so it may be bound that much less. With self-interaction taken out, the study in r²SCAN traps a hole 0.63 eV from the valence-band top, at a charge of +1. Methods can differ by half an eV or more on such a carrier, even on one structure.", "The 4f electrons of Pr are held in the core, so any band edge, level or trapping that they would bring is left out. Much of the conduction-band bottom lies on La, whose 4f levels r²SCAN misplaces, so the defect's levels are less sure than usual. That near the valence-band top, and at so high a charge, (+3/+2) may not lie in the gap at all, given the error of the correction for the cell's size.", "HSE06 often makes so wide a gap too narrow, by a few tenths of an eV or, in the widest, by over 2 eV, so levels may lie further from one edge or both than is given, and one just inside the true gap may be missed."]}, "run_times": {"this_property": ["Our DFT code, r²SCAN single point (20 atoms, 32 k-points): 15 s on 4 vCPUs (AMD EPYC).", "Our DFT code, HSE06 single point (20 atoms, 16 k-points): 80 s on 16 vCPUs (AMD EPYC).", "Our DFT code, r²SCAN single point with band energies (20 atoms, 54 k-points, bands at 4 k-points): 22 s on 4 vCPUs (AMD EPYC).", "Our DFT code, r²SCAN DFPT Γ-point phonons, permittivity and Born charges with their ground state (20 atoms, 32 k-points, further k-points of its own for the field's response): 48 s on 16 vCPUs (AMD EPYC).", "pydefect, finite-size charge corrections, 29 runs: 2 to 6 s each on 4 vCPUs (AMD EPYC), summing to 81 s.", "Its runs, timed or not, include those on the perfect crystal, and the semilocal search for the defect's structures."]}}